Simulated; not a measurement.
{"formula": "Ni5RuZn4", "space_group": "P4/mmm", "property": "electric field gradients and quadrupole couplings", "method": {"name": "r²SCAN", "program": "our DFT code", "known_error": "In our tests on 74 crystals, none a known magnet or with a U, 83 quadrupole couplings lay typically 10% from the measured ones, but small ones can be far off, and in four salts with nearly degenerate d orbitals Fe's Mössbauer splittings were mostly 1.6 to 3 times too large."}, "notes": ["The gradients are for atoms at rest. Vzz is the tensor's principal value of largest size. A coupling is the size of eQVzz/h, for the isotope's tabulated quadrupole moment Q (Stone, IAEA, INDC(NDS)-0833, 2021). A site's number counts its element's sites in the structure's order.", "The gradients are those of the magnetic state, whose order, uneven filling of the orbitals or slight distortion can give a site a gradient or an asymmetry that the structure's symmetry forbids. Where it makes a site's atoms differ, the largest is given. An NQR line leaves out the hyperfine field of that order, which would split it."], "caution": "Some of these results are doubtful; see the notes after them.", "values": {"sites": {"Ni1": {"Vzz_1e21_V_per_m2": 3.28, "asymmetry": 0.0, "isotope": "61Ni", "quadrupole_coupling_size_MHz": 12.9, "highest_NQR_line_MHz": 6.43}, "Ni2": {"Vzz_1e21_V_per_m2": 3.28, "asymmetry": 0.0, "isotope": "61Ni", "quadrupole_coupling_size_MHz": 12.8, "highest_NQR_line_MHz": 6.42}, "Ni3": {"Vzz_1e21_V_per_m2": 0.5, "asymmetry": 0.0, "isotope": "61Ni", "quadrupole_coupling_size_MHz": 1.94, "highest_NQR_line_MHz": 0.97}, "Ru": {"Vzz_1e21_V_per_m2": -1.1, "asymmetry": 0.0, "isotope": "101Ru", "quadrupole_coupling_size_MHz": 12.2, "highest_NQR_line_MHz": 3.67}, "Zn1": {"Vzz_1e21_V_per_m2": -1.95, "asymmetry": 0.0, "Vzz_axis": "along c", "isotope": "67Zn", "quadrupole_coupling_size_MHz": 5.76, "highest_NQR_line_MHz": 1.73}, "Zn2": {"Vzz_1e21_V_per_m2": -2.03, "asymmetry": 0.0, "Vzz_axis": "along c", "isotope": "67Zn", "quadrupole_coupling_size_MHz": 5.99, "highest_NQR_line_MHz": 1.8}}}, "structure": {"cell": {"a": 2.625, "c": 16.92}, "sites": [["Ni", "1a", 0, 0, 0], ["Ni", "2g", 0, 0, 0.1966], ["Ni", "2g", 0, 0, 0.3965], ["Ru", "1d", 0.5, 0.5, 0.5], ["Zn", "2h", 0.5, 0.5, 0.0983], ["Zn", "2h", 0.5, 0.5, 0.2953]], "relaxed_in": "r²SCAN", "starting_structure": "a calculated one from the Alexandria database"}, "ground_state": {"method": "r²SCAN", "program": "our DFT code", "energy_above_hull_meV_per_atom": 43, "magnetic_order": "ferromagnetic", "kind_of_order_is_decided_in_this_method": false}, "notes_on_the_results": {"notes": ["The gradient at Ni1, Ni2 and Ni3 is less sure than the known error says. In our repeats of gradients over 0.3 × 10²¹ V/m² that passed our other checks, our DFT code's and VASP's sizes differed by over a quarter at 17 of 48 sites of Ni and 12 of 44 of Ir, against 4% of all others.", "At Ni1, Ni2, Ni3 and Ru, a coarser mesh of k-points may change the gradient by up to a quarter, or by 0.04 × 10²¹ V/m² where it is small.", "The remaining notes are on the crystal's structure and ground state.", "The magnetic order is undecided, since the lowest states are too close to rank with confidence. DFT often gives a metal weak moments that the real one lacks, so this one's may not be real.", "The ground state leaves out spin–orbit coupling, which is strong on Ru, and can change or remove the moments, and with them the order and any gap."]}, "run_times": {"this_property": ["Our DFT code, r²SCAN single point with electric field gradients, 2 runs (10 atoms, spin-polarised): 68 s (1,734 k-points) and 1.9 min (3,456 k-points) on 16 vCPUs (AMD EPYC)."]}}